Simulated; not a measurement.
{"formula": "PrHo3S6", "space_group": "P2_1/m", "property": "electronic permittivity and Born charges", "method": {"name": "HSE06 perturbation theory, with the ions held, on the structure from r²SCAN", "program": "our DFT code", "known_error": "In our tests of HSE06 on 19 crystals without moments, the electronic permittivity was typically 2% from the measured one, and at worst 35% too low, but no tested crystal had 4f in the core."}, "notes": ["The indices and the reflectance, at normal incidence, hold well below the gap and above the vibrations, and the polarisability is by Clausius and Mossotti's relation. A single permittivity is a mean over directions, and the single index and the reflectance follow from the mean electronic permittivity. The principal indices are listed lowest first, and the birefringence is their spread.", "Tensors have x along a and y in the plane of a and b, and a Born tensor is that of the atom at its site's listed position, with a row for each direction of the field. An element's sites are numbered in the structure's order.", "The structure's stability wasn't tested in HSE06.", "The remaining notes are on the crystal's structure and ground state.", "Pr and Ho are calculated as trivalent, with their 4f electrons held in the core, so those moments and levels are left out. Their PAW files are pslibrary's, regenerated with an added f projector that was set by agreement with VASP.", "The gap in r²SCAN is typically 20 to 30% too narrow, by our tests."], "caution": "Some of these results are doubtful; see the notes after them.", "structure": {"cell": {"a": 11.043, "b": 3.979, "c": 11.321, "beta": 108.8}, "sites": [["Pr", "2e", 0.0497, 0.25, 0.1954], ["Ho", "2e", 0.1615, 0.25, 0.5871], ["Ho", "2e", 0.4421, 0.25, 0.3328], ["Ho", "2e", 0.6797, 0.25, 0.0019], ["S", "2e", 0.1195, 0.25, 0.9635], ["S", "2e", 0.3943, 0.25, 0.558], ["S", "2e", 0.4778, 0.25, 0.1115], ["S", "2e", 0.7332, 0.25, 0.7715], ["S", "2e", 0.8024, 0.25, 0.2514], ["S", "2e", 0.918, 0.25, 0.5928]], "relaxed_in": "r²SCAN", "starting_structure": "a calculated one from the Materials Project"}, "values": {"electronic_permittivity": 6.04, "refractive_index": 2.46, "principal_refractive_indices": [2.434, 2.467, 2.472], "birefringence": 0.038, "reflectance_below_the_gap": 0.178, "electronic_polarisability_Å3_per_formula_unit": 35.2, "electronic_permittivity_tensor": [[5.94, 0, -0.06], [0, 6.09, 0], [-0.06, 0, 6.09]], "born_charges_e": [{"site": "Pr", "mean": 3.89, "tensor": [[3.79, 0, -0.17], [0, 4.01, 0], [-0.34, 0, 3.87]]}, {"site": "Ho1", "mean": 3.88, "tensor": [[3.85, 0, -0.27], [0, 4.28, 0], [-0.08, 0, 3.51]]}, {"site": "Ho2", "mean": 3.92, "tensor": [[3.09, 0, 0.33], [0, 4.16, 0], [0.11, 0, 4.53]]}, {"site": "Ho3", "mean": 3.74, "tensor": [[3.9, 0, 0.09], [0, 3.6, 0], [0.37, 0, 3.7]]}, {"site": "S1", "mean": -2.53, "tensor": [[-2.34, 0, -0.32], [0, -2.94, 0], [-0.33, 0, -2.31]]}, {"site": "S2", "mean": -2.67, "tensor": [[-3.17, 0, -0.04], [0, -2.37, 0], [-0.01, 0, -2.48]]}, {"site": "S3", "mean": -2.47, "tensor": [[-2.58, 0, 0.42], [0, -2.28, 0], [0.25, 0, -2.54]]}, {"site": "S4", "mean": -2.61, "tensor": [[-2.75, 0, -0.43], [0, -3.01, 0], [-0.22, 0, -2.08]]}, {"site": "S5", "mean": -2.54, "tensor": [[-1.85, 0, 0.2], [0, -2.54, 0], [0.23, 0, -3.23]]}, {"site": "S6", "mean": -2.61, "tensor": [[-1.93, 0, 0.19], [0, -2.91, 0], [0.02, 0, -2.98]]}]}, "ground_state": {"method": "r²SCAN", "program": "our DFT code", "energy_above_hull_meV_per_atom": 0, "magnetic_order_without_4f_moments": "none"}, "notes_on_the_results": {"notes": ["The field's k-mesh was a little too coarse. So HSE06's response is corrected by two thirds of the change that r²SCAN shows from that mesh to a converged one, since HSE06's electronic permittivity changed by about that share in our tests. Uncorrected, the mean electronic permittivity is 5.97.", "Where the gap without exact exchange is narrow or closed, as it is here, HSE06's electronic permittivity can be far off."]}, "run_times": {"this_property": ["Our DFT code, HSE06 single point (20 atoms, 18 k-points): 2.0 min on 16 vCPUs (AMD EPYC).", "Our DFT code, HSE06 DFPT permittivity and Born charges with their ground state (20 atoms, 18 k-points): 15 min on 32 vCPUs (Intel Xeon).", "Our DFT code, r²SCAN DFPT permittivity and Born charges with their ground state, 2 runs (20 atoms): 2.5 min (18 k-points) and 8.5 min (48 k-points, 336-point k-mesh for the field's response in a reduced basis) on 16 vCPUs.", "Together these used 11 vCPU-hours."]}}